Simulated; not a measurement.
{"formula": "Na3Cu(CO3)(PO4)", "space_group": "P2_1/m", "property": "relaxed structure and formation energy", "method": {"name": "r²SCAN", "program": "dft", "known_error": "On oxides and halides in our tests, it missed measured formation enthalpies by 0.07 eV per atom and volumes by 1% on average. Its competing phases and elements may have used any of our builds. Put on one zero, their energies agreed within 0.13 meV per atom in nine of ten, but about one magnetic run in fifty ended in another state."}, "notes": ["A learned potential took the relaxation's first steps, and DFT finished it. No distortion of lower symmetry was looked for, except any that an order of spins or orbitals brings, so the crystal may be unstable against one.", "The hull is built from a list of measured and predicted phases of these elements, in the same method. Most of those were relaxed by a learned potential and then loosely by DFT, which in a few left the potential's cell as it was.", "In our tests the cohesive energies of 22 transition metals missed by 0.4 eV per atom on average, and a compound carries its elements' errors in proportion.", "A label such as Na1 counts that element's sites, in the structure's order.", "Its gap is called direct or indirect in the zone of the magnetic cell, which is twice as large as the crystal's primitive cell and folds its bands.", "r²SCAN can choose the wrong magnetic order, or give one to a crystal that really has none."], "caution": "Some of these results are doubtful; see the notes after them.", "structure": {"cell": {"a": 5.132, "b": 6.434, "c": 9.009, "beta": 91.37}, "sites": [["Na", "2e", 0.223, 0.25, 0.0902], ["Na", "4f", 0.2425, 0.4991, 0.7386], ["Cu", "2e", 0.7699, 0.25, 0.6437], ["C", "2e", 0.7161, 0.25, 0.941], ["P", "2e", 0.3185, 0.25, 0.4199], ["O", "2e", 0.185, 0.25, 0.5682], ["O", "2e", 0.484, 0.25, 0.8879], ["O", "2e", 0.6206, 0.25, 0.4441], ["O", "2e", 0.7637, 0.25, 0.0817], ["O", "2e", 0.9132, 0.25, 0.8523], ["O", "4f", 0.245, 0.0597, 0.3215]], "relaxed_in": "r²SCAN", "before_relaxation": {"source": "a calculated one from the Materials Project", "space_group": "P2_1/m", "cell": {"a": 5.29, "b": 6.519, "c": 9.056, "beta": 93.34}, "sites": [["Na", "2e", 0.217, 0.25, 0.0839], ["Na", "4f", 0.2425, 0.5056, 0.7265], ["Cu", "2e", 0.759, 0.25, 0.6531], ["C", "2e", 0.7085, 0.25, 0.9475], ["P", "2e", 0.3073, 0.25, 0.4187], ["O", "2e", 0.1692, 0.25, 0.5619], ["O", "2e", 0.4819, 0.25, 0.8873], ["O", "2e", 0.6029, 0.25, 0.4525], ["O", "2e", 0.7538, 0.25, 0.0892], ["O", "2e", 0.9038, 0.25, 0.864], ["O", "4f", 0.2392, 0.0614, 0.317]]}}, "values": {"formation_energy_eV_per_atom": -1.951, "energy_above_hull_meV_per_atom": 0, "cohesive_energy_eV_per_atom": 4.87, "band_gap_eV": 1.42, "gap_is_direct": false, "least_direct_gap_eV": 1.47, "density_g_per_cm3": 3.21, "volume_Å3_per_atom": 11.44, "magnetic_order": "antiferromagnetic", "kind_of_order_is_decided_in_this_method": true, "net_moment_μB_per_formula_unit": 0.0, "dimensions_of_bonding": 3, "is_polar": false, "nearest_neighbours_Å": {"C–O": 1.27, "P–O": 1.52, "Cu–O": 1.94, "Na–O": 2.23}, "neighbours": {"Na1": "6 O at 2.29 to 2.78 Å", "Na2": "7 O at 2.23 to 2.73 Å [distorted NaO₇ pentagonal bipyramid]", "Cu": "6 O (5 at 1.94 to 2.25 and 1 at 2.67 Å) [1 more O at 3.06 Å]", "C": "3 O (1 at 1.27, 1 at 1.29 and 1 at 1.30 Å)", "P": "4 O (1 at 1.52, 2 at 1.55 and 1 at 1.56 Å)", "O1": "1 P at 1.52 Å, 2 Na at 2.23 Å and 1 Cu at 2.25 Å", "O2": "1 C at 1.27 Å, 3 Na (1 at 2.29 and 2 at 2.42 Å) and 1 Cu at 2.67 Å", "O3": "1 P at 1.56 Å, 1 Cu at 1.94 Å (P–O–Cu 120°) and 2 Na at 2.42 Å", "O4": "1 C at 1.29 Å and 4 Na (2 at 2.29, 1 at 2.36 and 1 at 2.78 Å)", "O5": "1 C at 1.30 Å, 1 Cu at 2.00 Å (C–O–Cu 108°) and 3 Na (2 at 2.56 and 1 at 2.64 Å)", "O6": "1 P at 1.55 Å, 1 Cu at 2.02 Å (P–O–Cu 134°) and 3 Na (1 at 2.42, 1 at 2.58 and 1 at 2.73 Å)"}, "shortest_distances_of_other_pairs_Å": {"Cu–C": 2.7, "Na–C": 2.89, "Na–P": 3.0, "Na–Cu": 3.01, "Na–Na": 3.21}, "lowest_mixture_of_other_formulas": [{"formula": "Na4P2O7", "space_group": "P2_12_12_1", "share_of_atoms": 0.5, "formation_energy_eV_per_atom": -2.422, "structure_is_from": "the Materials Project"}, {"formula": "Na2Cu(CO3)2", "space_group": "P2_1/c", "share_of_atoms": 0.423, "formation_energy_eV_per_atom": -1.583, "structure_is_from": "the Materials Project"}, {"formula": "CuO", "space_group": "C2/c", "share_of_atoms": 0.077, "formation_energy_eV_per_atom": -0.771, "structure_is_from": "the Materials Project"}], "energy_above_that_mixture_meV_per_atom": -11}, "measured": ["Measured: volume 11.52 Å³/atom (300 K, diffraction)."], "notes_on_the_results": {"notes": ["Through its 6 O, Na1 shares edges with 6 Na, 2 C and 1 P, and corners with 2 Na (Na–O–Na 177°) and 4 Cu. Through its 7 O, Na2 shares faces with 1 Na and 1 Cu, edges with 4 Na, 1 Cu and 1 P, and corners with 2 Na, 1 Cu, 3 C and 2 P. Through its 6 O, Cu shares faces with 2 Na, edges with 2 Na and 1 C, and corners with 6 Na and 4 P. Through its 3 O, C shares edges with 2 Na and 1 Cu, and corners with 6 Na. Through its 4 O, P shares edges with 3 Na, and corners with 4 Na and 4 Cu.", "The formation energy is relative to bcc Na, fcc Cu, graphite, black P (measured enthalpies usually start from red P or else from white P, which lies higher) and O₂ molecules.", "Learned potentials relaxed some other structures of this formula and put them higher, and DFT didn't calculate them, so one may still be lower.", "Without a U, the gap in r²SCAN of a compound with moments on an open d shell can be several times too narrow."]}, "run_times": {"relaxation_and_ground_state": ["The learned potential PET-MAD, first guess at the structure, which DFT may not use (26 atoms): 19 s on 4 vCPUs (AMD EPYC).", "r²SCAN single point, 14 runs (spin-polarised): from 5 s (52 atoms, 18 k-points, light settings) to 33 s (52 atoms, 16 k-points, light settings) on 16 vCPUs, summing to 3.2 min.", "r²SCAN single point, 2 runs (26 atoms, light settings): 19 s (36 k-points) and 35 s (32 k-points, spin-polarised) on 4 vCPUs (Intel Xeon).", "r²SCAN relaxation (26 atoms, 36 k-points, spin-polarised, 7 steps): 10 s on 16 vCPUs (AMD EPYC).", "r²SCAN single point with band energies, 2 runs (52 atoms, 60 k-points, spin-polarised): 84 s (bands at 59 k-points) and 2.9 min (bands at 81 k-points) on 16 vCPUs (Intel Xeon).", "Together these used 2.1 vCPU-hours."]}}